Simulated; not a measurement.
{"formula": "YSc3Zn8", "space_group": "P3m1", "property": "electric field gradients and quadrupole couplings", "method": {"name": "r²SCAN", "program": "dft", "known_error": "In our tests on 74 crystals, 83 quadrupole couplings of various elements lay typically 10% from the measured ones, and within 25% four times in five, though small ones can be far off."}, "notes": ["The gradients are for atoms at rest. Vzz is the tensor's principal value of largest size. A coupling is the size of eQVzz/h, for the isotope's tabulated quadrupole moment Q (Stone, IAEA, INDC(NDS)-0833, 2021). A site's number counts its element's sites in the structure's order.", "At Y, Zn1, Zn2, Zn3 and Zn4, a coarser mesh of k-points may change the gradient by up to a quarter, or by 0.04 × 10²¹ V/m² where it is small."], "structure": {"cell": {"a": 5.282, "c": 8.498}, "sites": [["Y", "1a", 0, 0, 0], ["Sc", "1a", 0, 0, 0.3811], ["Sc", "1b", "1/3", "2/3", 0.4919], ["Sc", "1b", "1/3", "2/3", 0.8649], ["Zn", "1c", "2/3", "1/3", 0.4363], ["Zn", "1c", "2/3", "1/3", 0.9341], ["Zn", "3d", 0.4956, 0.5044, 0.1893], ["Zn", "3d", 0.8368, 0.1632, 0.6812]], "relaxed_in": "r²SCAN", "starting_structure": "a calculated one from the Alexandria database"}, "values": {"sites": {"Y": {"Vzz_1e21_V_per_m2": 0.53, "asymmetry": 0.0}, "Sc1": {"Vzz_1e21_V_per_m2": 0.46, "asymmetry": 0.0, "Vzz_axis": "along c (towards a neighbouring Y)", "isotope": "45Sc", "quadrupole_coupling_size_MHz": 2.43, "highest_NQR_line_MHz": 0.521}, "Sc2": {"Vzz_1e21_V_per_m2": 0.65, "asymmetry": 0.0, "Vzz_axis": "along c (towards a neighbouring Sc)", "isotope": "45Sc", "quadrupole_coupling_size_MHz": 3.44, "highest_NQR_line_MHz": 0.738}, "Sc3": {"Vzz_1e21_V_per_m2": 0.45, "asymmetry": 0.0, "Vzz_axis": "along c (towards a neighbouring Sc)", "isotope": "45Sc", "quadrupole_coupling_size_MHz": 2.42, "highest_NQR_line_MHz": 0.518}, "Zn1": {"Vzz_1e21_V_per_m2": 1.77, "asymmetry": 0.0, "isotope": "67Zn", "quadrupole_coupling_size_MHz": 5.23, "highest_NQR_line_MHz": 1.57}, "Zn2": {"Vzz_1e21_V_per_m2": 2.14, "asymmetry": 0.0, "isotope": "67Zn", "quadrupole_coupling_size_MHz": 6.31, "highest_NQR_line_MHz": 1.89}, "Zn3": {"Vzz_1e21_V_per_m2": 2.67, "asymmetry": 0.29, "isotope": "67Zn", "quadrupole_coupling_size_MHz": 7.87, "highest_NQR_line_MHz": 2.32}, "Zn4": {"Vzz_1e21_V_per_m2": 2.52, "asymmetry": 0.12, "isotope": "67Zn", "quadrupole_coupling_size_MHz": 7.45, "highest_NQR_line_MHz": 2.23}}}, "ground_state": {"method": "r²SCAN", "program": "dft", "energy_above_hull_meV_per_atom": 47, "magnetic_order": "none"}, "run_times": {"this_property": ["r²SCAN single point with electric field gradients (12 atoms, 1,125 k-points): 21 s on 16 vCPUs (AMD EPYC).", "r²SCAN single point with electric field gradients (12 atoms, 450 k-points): 39 s on 4 vCPUs (AMD EPYC).", "Together these used 8.2 vCPU-minutes."]}}